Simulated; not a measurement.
{"formula": "Ca3GaN3", "space_group": "P2_1/c", "property": "band gap", "method": {"name": "HSE06, without phonons or spin–orbit coupling, but for the values that name the coupling", "program": "dft", "known_error": "In our tests on 150 semiconductors to which it gave 1 to 4 eV, HSE06 missed the measured gap by 0.3 eV on average, and was up to about 1 eV too narrow in ionic ones."}, "notes": ["HSE06's band edges were sought on its k-mesh, at points where the ground state's bands lie at or near their edges, and where its own levels pointed to a narrower gap. So a place that symmetry doesn't fix is usually taken from those bands, and is only rough.", "Coordinates of k are in the reciprocal axes of the conventional cell."], "caution": "The crystal's structure or ground state is in some doubt; see the notes after the results.", "structure": {"cell": {"a": 6.94, "b": 6.09, "c": 9.843, "beta": 93.51}, "sites": [["Ca", "4e", 0.0846, 0.1511, 0.149], ["Ca", "4e", 0.3482, 0.7281, 0.8044], ["Ca", "4e", 0.3803, 0.2192, 0.9267], ["Ga", "4e", 0.1639, 0.5987, 0.0594], ["N", "4e", 0.1031, 0.0334, 0.3754], ["N", "4e", 0.2639, 0.6096, 0.5249], ["N", "4e", 0.3543, 0.0711, 0.6695]], "relaxed_in": "r²SCAN", "starting_structure": "a guess, made by putting other elements into another crystal's structure, and relaxing or resizing it with learned potentials"}, "values": {"band_gap_eV": 3.36, "gap_type": "indirect, but nearly direct", "valence_top_at": "near k = (0.5, 0.27, −0.01)", "conduction_bottom_at": "Γ", "least_direct_gap_eV": 3.37, "least_direct_gap_at": "Γ", "band_gap_with_spin_orbit_eV": 3.36}, "ground_state": {"method": "r²SCAN", "program": "dft", "energy_above_hull_meV_per_atom": 16, "band_gap_eV": 2.78, "magnetic_order": "none"}, "notes_on_the_results": {"notes": ["Spin–orbit coupling doesn't change the gap in r²SCAN on this structure, and so is taken not to change HSE06's.", "The remaining notes are on the crystal's structure and ground state.", "The crystal lies 16 meV per atom above another structure of this formula, one from the Materials Project in space group P6_3/m."]}, "run_times": {"this_property": ["HSE06 single point with band energies (28 atoms, 24 k-points, bands at 7 k-points): 68 s on 16 vCPUs (AMD EPYC).", "r²SCAN+SOC single point with band energies (28 atoms, 24 k-points, with a search for the band edges over many further k-points): 26 s on 16 vCPUs (AMD EPYC).", "Together these used 25 vCPU-minutes.", "Of these, the runs added for a study of the band edges with spin–orbit coupling (methods run: r²SCAN+SOC) used 6.9 vCPU-minutes.", "A calculation may also rest on runs that weren't added for it."]}}